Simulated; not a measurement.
{"formula": "Ni2NbBO6", "space_group": "Pnma", "property": "electronic permittivity and Born charges", "method": {"name": "HSE06 perturbation theory, with the ions held, on the structure from r²SCAN+U (U = 2.4 eV on Ni), in its magnetic order", "program": "dft", "known_error": "In our tests of HSE06 on 15 magnetic insulators, beside four in which it gave no value or didn't finish, the electronic permittivity was typically 6% from the measured one, and no crystal's mean error was much over 10%, except in two compounds of Eu, whose values were 20 and 51% too high."}, "notes": ["The indices and the reflectance, at normal incidence, hold well below the gap and above the vibrations, and the polarisability is by Clausius and Mossotti's relation. A single permittivity is a mean over directions, and the single index and the reflectance follow from the mean electronic permittivity. The principal indices are listed lowest first, and the birefringence is their spread.", "Tensors have x along a and y in the plane of a and b, and a Born tensor is that of the atom at its site's listed position, with a row for each direction of the field. An element's sites are numbered in the structure's order.", "The structure's stability wasn't tested in HSE06.", "The remaining notes are on the crystal's structure and ground state.", "In our tests on oxides of divalent Mn or Ni, the gap in r²SCAN with a U was mostly too narrow, by up to 1.8 eV.", "r²SCAN+U can choose the wrong magnetic order, or give one to a crystal that really has none."], "values": {"electronic_permittivity": 4.31, "refractive_index": 2.08, "principal_refractive_indices": [2.038, 2.078, 2.111], "birefringence": 0.073, "reflectance_below_the_gap": 0.122, "electronic_polarisability_Å3_per_formula_unit": 12.3, "electronic_permittivity_tensor": [[4.16, 0, 0], [0, 4.46, 0], [0, 0, 4.32]], "born_charges_e": [{"site": "Ni", "mean": 2.23, "tensor": [[2.03, 0.11, -0.03], [0.05, 2.48, 0.09], [0.08, -0.21, 2.19]]}, {"site": "Nb", "mean": 5.8, "tensor": [[5.6, 0, -0.01], [0, 6.12, 0], [-0.05, 0, 5.68]]}, {"site": "B", "mean": 2.49, "tensor": [[2.73, 0, -0.15], [0, 1.8, 0], [0.62, 0, 2.95]]}, {"site": "O1", "mean": -2.35, "tensor": [[-3.34, 0, -0.64], [0, -1.42, 0], [-1.24, 0, -2.28]]}, {"site": "O2", "mean": -2.05, "tensor": [[-2.06, 0, 0.24], [0, -1.37, 0], [0.11, 0, -2.73]]}, {"site": "O3", "mean": -2.1, "tensor": [[-1.48, -0.38, 0.31], [-0.43, -2.84, 1.44], [0.3, 1.29, -1.97]]}, {"site": "O4", "mean": -2.08, "tensor": [[-2.02, 0.02, 0.26], [0.19, -2.21, -0.2], [0.52, -0.22, -2.03]]}]}, "structure": {"cell": {"a": 10.091, "b": 8.633, "c": 4.496}, "sites": [["Ni", "8d", 0.1354, 0.0701, 0.0207], ["Nb", "4c", 0.4195, 0.25, 0.0251], ["B", "4c", 0.2261, 0.25, 0.5909], ["O", "4c", 0.0844, 0.25, 0.7168], ["O", "4c", 0.2271, 0.25, 0.2721], ["O", "8d", 0.0393, 0.5836, 0.7587], ["O", "8d", 0.2081, 0.6158, 0.2404]], "relaxed_in": "r²SCAN+U (U = 2.4 eV on Ni)", "starting_structure": "a measured one from the Crystallography Open Database"}, "ground_state": {"method": "r²SCAN+U", "program": "dft", "energy_above_hull_meV_per_atom": 0, "magnetic_order": "antiferromagnetic"}, "run_times": {"this_property": ["HSE06 single point (40 atoms, 8 k-points, spin-polarised): 56 s on 16 vCPUs (AMD EPYC).", "HSE06 DFPT permittivity and Born charges with their ground state (40 atoms, 8 k-points, further k-points of its own for the field's response, spin-polarised): 9.1 min on 32 vCPUs (AMD EPYC).", "Together these used 5.1 vCPU-hours."]}}